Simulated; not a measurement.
{"formula": "Ti3Al7", "space_group": "C2/m", "property": "relaxed structure and formation energy", "method": {"name": "r²SCAN", "program": "dft", "known_error": "On alloys and other crystals with few anions or none in our tests, it missed measured formation enthalpies by 0.05 eV per atom and volumes by 1.5% on average. Its competing phases and elements may have used any of our builds. Put on one zero, their energies agreed within 0.13 meV per atom in nine of ten, but about one magnetic run in fifty ended in another state."}, "notes": ["A learned potential took the relaxation's first steps, and DFT finished it. No distortion of lower symmetry was looked for, except any that an order of spins or orbitals brings, so the crystal may be unstable against one.", "The hull is built from a list of measured and predicted phases of these elements, in the same method. Most of those were relaxed by a learned potential and then loosely by DFT, which in a few left the potential's cell as it was.", "In our tests the cohesive energies of 22 transition metals missed by 0.4 eV per atom on average, and a compound carries its elements' errors in proportion.", "The states at the Fermi level are averaged over about 0.1 eV.", "A label such as Ti1 counts that element's sites, in the structure's order.", "The formation energy is relative to ω-Ti (lower in r²SCAN than its usual form) and fcc Al.", "Our list of phases has no other structure of this formula, so none was compared."], "values": {"formation_energy_eV_per_atom": -0.445, "energy_above_hull_meV_per_atom": 13, "cohesive_energy_eV_per_atom": 4.37, "band_gap_eV": 0.0, "states_at_fermi_level_per_eV_per_atom": 0.47, "unenhanced_sommerfeld_coefficient_mJ_per_K2_per_mol_of_atoms": 1.1, "density_g_per_cm3": 3.52, "volume_Å3_per_atom": 15.67, "magnetic_order": "none", "dimensions_of_bonding": 3, "is_polar": false, "nearest_neighbours_Å": {"Al–Al": 2.71, "Ti–Al": 2.72}, "neighbours": {"Ti1": "12 Al at 2.77 to 2.93 Å [cuboctahedron]", "Ti2": "10 Al at 2.72 to 2.93 Å and 2 Ti at 2.90 Å [cuboctahedron]", "Al1": "4 Ti (2 at 2.72 and 2 at 2.82 Å) and 8 Al (4 at 2.80 and 4 at 2.84 Å) [cuboctahedron]", "Al2": "7 Al at 2.71 to 2.87 Å and 5 Ti (1 at 2.80, 3 at 2.86 and 1 at 2.93 Å) [cuboctahedron]", "Al3": "5 Ti (2 at 2.73, 2 at 2.83 and 1 at 2.93 Å) and 7 Al at 2.75 to 2.90 Å [cuboctahedron]", "Al4": "4 Ti (2 at 2.73 and 2 at 2.77 Å) and 8 Al at 2.78 to 2.90 Å [cuboctahedron]"}, "lowest_mixture_of_other_formulas": [{"formula": "TiAl2", "space_group": "I4_1/amd", "share_of_atoms": 0.6, "formation_energy_eV_per_atom": -0.471, "structure_is_from": "the Materials Project"}, {"formula": "TiAl3", "space_group": "I4/mmm", "share_of_atoms": 0.4, "formation_energy_eV_per_atom": -0.44}], "energy_above_that_mixture_meV_per_atom": 13}, "structure": {"cell": {"a": 14.483, "b": 3.893, "c": 5.636, "beta": 99.58}, "sites": [["Ti", "2a", 0, 0, 0], ["Ti", "4i", 0.1904, 0, 0.5917], ["Al", "2c", 0, 0, 0.5], ["Al", "4i", 0.2047, 0, 0.1032], ["Al", "4i", 0.3951, 0, 0.7065], ["Al", "4i", 0.4018, 0, 0.2025]], "relaxed_in": "r²SCAN", "before_relaxation": {"source": "a calculated one from the Alexandria database", "space_group": "C2/m", "cell": {"a": 14.564, "b": 3.92, "c": 5.645, "beta": 99.65}, "sites": [["Ti", "2a", 0, 0, 0], ["Ti", "4i", 0.1901, 0, 0.5911], ["Al", "2c", 0, 0, 0.5], ["Al", "4i", 0.2051, 0, 0.1031], ["Al", "4i", 0.3946, 0, 0.7064], ["Al", "4i", 0.4022, 0, 0.2027]]}}, "notes_on_the_results": {"notes": ["The relaxed crystal is itself among the listed phases, one from Alexandria.", "No lower state came from starting with parallel or opposed spins."]}, "run_times": {"relaxation_and_ground_state": ["The learned potential PET-MAD, first guess at the structure, which DFT may not use (10 atoms): 16 s on 4 vCPUs (Intel Xeon).", "r²SCAN single point, 14 runs: from 5 s (10 atoms, 240 k-points, light settings) to 30 s (20 atoms, 120 k-points, spin-polarised, light settings) on 4 vCPUs, summing to 2.7 min.", "r²SCAN single point, 2 runs (20 atoms, spin-polarised, light settings): 10 s (120 k-points) and 14 s (144 k-points) on 16 vCPUs (AMD EPYC).", "r²SCAN relaxation (10 atoms, 240 k-points, 5 steps): 9 s on 4 vCPUs (AMD EPYC 9R45).", "r²SCAN single point with band energies (10 atoms, 280 k-points, bands at 431 k-points): 59 s on 4 vCPUs (AMD EPYC 7R32).", "Together these used 23 vCPU-minutes."]}}